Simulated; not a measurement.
{"formula": "Zr5Pb3", "space_group": "P6_3/mcm", "property": "relaxed structure and ground state", "method": {"name": "rVV10", "program": "VASP 6.6.1", "in_general": "The crystal is relaxed with density functional theory in VASP, a plane-wave PAW code, using rVV10, a nonlocal van der Waals functional, with spin. DFT starts from a learned potential's guess (PET-MAD or PET-OMat) where that lies near the starting structure, and from the starting structure too where the guess goes far. A few collinear magnetic orders are tried wherever a moment survives, and the relaxation keeps the starting symmetry unless such an order lowers it. All this is at 0 K, for perfectly ordered crystals, without zero-point energy, spin–orbit coupling or a Hubbard U. VASP gives the energies, forces and stresses, and our own optimiser moves the atoms and the cell, with the stress corrected for the finite cutoff."}, "values": {"volume_Å3_per_atom": 24.29, "density_g_per_cm3": 9.21, "formation_energy_eV_per_atom": -0.18, "band_gap_eV": 0.0, "magnetic_order": "none"}, "structure": {"cell": {"a": 8.714, "c": 5.909}, "sites": [["Zr", "4d", "1/3", "2/3", 0], ["Zr", "6g", 0.2433, 0, 0.25], ["Pb", "6g", 0.6081, 0, 0.25]], "relaxed_in": "rVV10", "starting_structure": "a measured one from the Crystallography Open Database", "before_relaxation": {"space_group": "P6_3/mcm", "cell": {"a": 8.529, "c": 5.852}, "sites": [["Zr", "4d", "1/3", "2/3", 0], ["Zr", "6g", 0.25, 0, 0.25], ["Pb", "6g", 0.61, 0, 0.25]]}}, "measured": ["Measured at an unlisted temperature: a = 8.529 Å and c = 5.852 Å (Monatshefte für Chemie 84, 169, 1953; COD 1522609). The relaxed volume is 5.4% larger. In the measured cell, the relaxed fractional coordinates put every atom within 0.06 Å of its measured place."], "notes_on_the_results": {"notes": ["Relaxed Zr₅Pb₃: space group P6_3/mcm, 16 atoms in the primitive cell, 24.29 Å³ per atom, 9.21 g/cm³", "Neighbours: Zr1 has 8 Zr (2 at 2.95 and 6 at 3.68 Å) and 6 Pb at 3.07 Å. Zr2 has 5 Pb (2 at 2.99, 1 at 3.18 and 2 at 3.23 Å) and 10 Zr (4 at 3.64, 2 at 3.67 and 4 at 3.68 Å). Pb has 9 Zr at 2.99 to 3.23 Å and 2 Pb at 3.50 Å.", "Formation energy: −0.180 eV per atom, from hcp Zr (space group P6_3/mmc) and fcc Pb (space group Fm-3m).", "Magnetism: no moments. No lower state came from starting with parallel spins. The first, coarse run had moments, which died in the relaxation.", "Band gap (rVV10): none, so it is a metal. The density of states at the Fermi level, averaged over about 0.1 eV, is 0.71 per eV per atom."]}, "run_times": {"this_calculation": ["VASP, rVV10 single point, 4 runs (16 atoms): from 97 s (96 k-points, light settings) to 4.0 min (96 k-points, spin-polarised, light settings) on 32 vCPUs, summing to 10 min.", "The learned potential PET-OMat, finite-difference Hessian to precondition DFT's relaxation, 3 runs (16 atoms): 9 to 10 s each on 4 vCPUs (AMD EPYC), summing to 29 s.", "VASP, rVV10 relaxation, 3 runs (16 atoms, 3 steps): from 7.8 min (80 k-points, spin-polarised) to 9.4 min (175 k-points) on 32 vCPUs (AMD EPYC), summing to 26 min.", "VASP, rVV10 single point with band energies (16 atoms, 175 k-points, bands at 47 k-points): 5.0 min on 32 vCPUs (Intel Xeon).", "Together these used 22 vCPU-hours."]}}